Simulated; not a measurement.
{"formula": "GaSi23", "space_group": "Pm-3n", "property": "orbital make-up of the electronic states", "method": {"name": "r²SCAN, with Löwdin's projections of the states", "program": "our DFT code", "known_error": "In our tests on 61 crystals, our DFT code and VASP agreed within 0.05 eV on a centre and 1 point on a share nine times in ten, but another choice of orbitals often changes a share by 10 to 60% of itself, and typically moves a centre by 0.1 eV, or by 0.3 for an early metal's d and 0.7 for a metal's p."}, "notes": ["Our DFT code projects the states on free atoms' orbitals, made orthogonal by Löwdin's method, and our own script averages over energy, so counts and shares are approximate.", "A shell's centre is the mean energy of the middle 80% of its filled states, over all its element's atoms, and its marks are the means around their 10% and 90% points. Its count includes its share of the bonds, so a formally empty shell has one too.", "Energies are from the Fermi level, and states are counted down to −17 eV. A shell may have gaps between its marks, so its centre is a mean and needn't be a level. Weight in a distant band can pull a mark far out, and the centre too.", "Densities of states are of both spins, and are converged to about 5%, except beside narrow peaks and in dips. Those at the Fermi level are averaged over about 0.1 eV, so beside a steep edge they take in its tail.", "The rest of the states lies in shells that aren't named, such as most elements' outer s, or in no orbital, as between the atoms."], "values": {"filled_shells": {"Ga 4s": {"electrons_per_atom": 1.7, "centre_eV": -4.95, "lower_mark_eV": -7.9, "upper_mark_eV": -2.1}, "Ga 4p": {"electrons_per_atom": 1.2, "centre_eV": -5.24, "lower_mark_eV": -11.6, "upper_mark_eV": -0.1}, "Si 3p": {"electrons_per_atom": 2.8, "centre_eV": -4.05, "lower_mark_eV": -9.0, "upper_mark_eV": -1.7}}, "states_at_the_fermi_level_per_eV_per_atom": 0.18, "mean_states_per_eV_per_atom_in_ranges_from_the_fermi_level": {"−1.5 to 0 eV": 0.097, "−0.3 to 0 eV": 0.14, "0 to 0.3 eV": 0.18, "0 to 1.5 eV": 0.27}, "shares_at_the_fermi_level_percent": {"Si 3p": 63, "Ga 4p": 24, "Ga 4s": 1, "the rest": 12}, "states_at_the_fermi_level_per_eV_per_atom_of_its_element": {"Ga 4s": 0.028, "Ga 4p": 1.05, "Si 3p": 0.12}}, "structure": {"cell": {"a": 10.19}, "sites": [["Ga", "2a", 0, 0, 0], ["Si", "6c", 0.25, 0, 0.5], ["Si", "16i", 0.1833, 0.1833, 0.1833], ["Si", "24k", 0, 0.3081, 0.1171]], "relaxed_in": "r²SCAN", "starting_structure": "a calculated one from the Alexandria database"}, "ground_state": {"method": "r²SCAN", "program": "our DFT code", "energy_above_hull_meV_per_atom": 132, "magnetic_order": "none"}, "notes_on_the_results": {"notes": ["Within 1.5 eV of the Fermi level the density of states, per eV and atom and averaged over about 0.1 eV, is highest (0.54) at the lower end of that range. Unaveraged, it is under 0.002, as in a gap or a very light band, from about −1.17 to −0.27 eV.", "The remaining notes are on the crystal's structure and ground state.", "The ground state's Fermi level lies about 0.3 eV above a gap of about 0.9 eV, with 2 electrons between them for every 48 atoms."]}, "run_times": {"this_property": ["Our DFT code, r²SCAN single point with density of states (48 atoms, 4×4×4 k-mesh, 7×7×7 k-mesh for the density of states): 39 s on 16 vCPUs (AMD EPYC)."]}}